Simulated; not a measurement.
{"material": "amorphous SiO₂/largely crystalline HfO₂ with an oxide layer of 75% Zr and 25% Pr", "family": "dipole layers between amorphous silica and largely crystalline hafnia", "design": {"dopant": "Pr", "codopant": "Zr", "share": 75}, "added_cations_1e14_per_cm2": {"Pr": 1.81, "Zr": 5.44}, "method": "Learned potentials made this structure. NEP89 quenched the two films, and PET-MAD relaxed them, and then, with every mass set to 25 u, melted the middle of the stack at 5000 K, held it at 3200 K for 4.5 ps, cooled it to 1400 K in 9 ps and then to 100 K, and relaxed it. r²SCAN in our DFT code at 500 eV (PAW, Γ point, dipole correction) then relaxed it for up to 12 steps, towards 0.12 eV/Å. Atoms tagged 0 stayed where the potentials put them, and those tagged 2 moved as one body. The undoped stacks' and crystalline oxides' values were calculated beforehand in our DFT code, with the same PAW files. A threshold shift is the vacuum step of a blank, which is the same stack with a layer of HfO₂, less this stack's. The learned potential is poor for open 4f shells, so it melted La in place of Pr, and only the DFT relaxation tells the two apart. There Pr is trivalent, with its 4f electrons held in the core, so their levels are left out of the gap.", "check_against_measurements": "This method missed its check: for six elements, differences between mean shifts were 0.32 V off, where 0.25 was allowed and predicting no change gives 0.44. That supports a large change's direction, and not its size. The other quantities are unchecked. No measured shift was compared for Pr. No measured shift was compared for Zr.", "limits": "There is no silicon channel, gate metal or fixed charge, and the layer was put at the interface by hand. The potentials have no explicit long-range electrostatics. PET-MAD's energies favour large dipoles more than r²SCAN's do, so it probably exaggerates differences between layers. The slab's free faces can set its gap. The melt's height is fixed by an assumed volume for each oxide, which the added thickness mostly repeats.", "note": "This is one small glass. Its step scatters from glass to glass by 0.6 to 1.2 V, depending on the layer, so only the mean of many is a prediction. A state's shares are as our DFT code divides it among the atoms, and another division would give other shares.", "caution": "Some of these results are doubtful; see the notes after them.", "zero_of_the_shifts": "The blank only adds HfO₂ to HfO₂, which should shift nothing, yet its vacuum step lies 0.26 ± 0.05 V from that of the stack with no layer, for an unknown cause. So the zero of these shifts is unsure by about that much, and those from the blank were mostly more negative than the measured ones.", "threshold_shift_of_all_cells_V": {"mean": -0.261, "standard_error": 0.068, "cells": 128, "mean_from_the_stack_with_no_layer": 0.004}, "r2SCAN": {"vacuum_step_hafnia_less_silica_eV": -1.103, "slab_gap_eV": 4.262, "highest_filled_state_shares": {"Si": 0.0, "O": 0.95, "Hf": 0.05, "Pr": 0.0, "Zr": 0.0}, "lowest_empty_state_shares": {"Si": 0.01, "O": 0.41, "Hf": 0.26, "Pr": 0.03, "Zr": 0.29}, "threshold_shift_V": -0.498, "largest_force_left_eV_per_angstrom": 0.877, "dopants": {"Pr": {"effective_coordination_number": 5.02, "oxygen_bond_angstrom": 2.38, "share_of_its_oxygens_on_Si": 0.36, "share_of_its_oxygens_on_Hf": 0.73}, "Zr": {"effective_coordination_number": 5.29, "oxygen_bond_angstrom": 2.085, "share_of_its_oxygens_on_Si": 0.29, "share_of_its_oxygens_on_Hf": 0.71}}, "Si_O_Si_bridges": 40, "oxygens_on_one_Si": 16, "O_O_bonds": 0}, "structure_from_the_learned_potentials": {"cell_angstrom": [10.5, 10.5, 29.0], "elements": "Si Si Si Si O Si O O O O O O O O Si O Si O O O O Si Si O Si O Si Si O Si O Si O O Si O O Si Si O Si O O O Si O Si O O O O O O O O Si O O O Si O O O O O O Si O O O Si O O O O Hf Hf Hf O O Hf O Hf O Hf O O Hf O O Hf Hf O O Hf Hf O O Hf Hf O O O O Hf O O Hf O Hf O O Hf O O O O O O O Hf O O O O Hf Hf O O O O O Hf Hf O O O O O O O O Hf Hf O Pr Pr O O O Zr O O O O Zr O O O O Zr Zr Zr O O Zr O", "tags": "10110101010010101001100110010000001010010001110011011111001011010101111012222222211112211112212111111122111221212121221211121121221112221212222211111111111111111111111", "positions_angstrom": [[0.088, 1.279, 15.641], [0.029, 0.477, 6.183], [6.14, 1.182, 10.787], [1.184, 1.111, 9.75], [0.359, 4.674, 5.544], [0.192, 4.61, 11.656], [9.82, 3.483, 7.566], [1.158, 0.039, 15.653], [0.684, 6.24, 7.754], [7.378, 9.531, 12.846], [0.181, 1.954, 5.532], [3.672, 9.9, 7.835], [10.166, 7.417, 10.065], [10.15, 7.222, 5.555], [4.778, 3.754, 9.488], [7.643, 7.976, 5.633], [10.33, 6.145, 9.132], [6.54, 6.491, 7.431], [8.519, 3.264, 5.263], [7.727, 1.404, 11.258], [2.121, 1.597, 10.997], [5.299, 6.483, 8.443], [2.772, 0.63, 7.234], [1.567, 3.946, 12.286], [8.938, 2.409, 10.851], [7.267, 3.893, 7.485], [9.726, 9.904, 8.704], [2.765, 2.915, 11.675], [4.418, 3.445, 7.934], [9.18, 8.419, 6.059], [9.658, 9.838, 5.384], [4.358, 3.107, 6.364], [4.987, 6.878, 5.352], [2.139, 1.494, 8.462], [0.592, 7.347, 13.217], [1.559, 10.446, 6.392], [0.188, 2.16, 16.994], [0.732, 6.16, 6.124], [6.57, 6.749, 5.842], [5.205, 7.978, 9.12], [3.713, 6.039, 6.015], [9.44, 8.628, 7.678], [3.912, 6.239, 7.619], [5.693, 2.572, 10.082], [4.449, 9.436, 9.294], [10.049, 8.562, 12.914], [8.556, 4.02, 8.44], [9.779, 0.637, 7.628], [5.364, 0.837, 12.15], [0.697, 7.03, 14.803], [2.232, 6.563, 5.622], [10.259, 1.812, 10.139], [5.435, 5.271, 9.529], [3.438, 5.248, 14.463], [8.187, 3.302, 9.771], [7.093, 6.106, 14.769], [7.074, 5.351, 5.192], [8.817, 5.601, 8.763], [9.509, 3.514, 11.936], [9.993, 3.36, 5.955], [0.443, 4.928, 10.098], [5.634, 10.495, 9.725], [3.708, 4.437, 5.667], [0.706, 10.072, 9.472], [3.584, 1.677, 6.275], [0.006, 5.952, 12.542], [7.146, 3.866, 5.861], [3.52, 3.781, 10.534], [3.455, 9.188, 10.611], [8.574, 9.824, 9.796], [3.123, 8.969, 12.208], [5.812, 2.971, 5.63], [8.784, 0.211, 17.847], [0.742, 6.596, 23.755], [7.745, 6.596, 23.748], [4.245, 10.477, 22.277], [5.994, 2.642, 23.378], [7.744, 10.479, 22.279], [5.994, 4.112, 21.985], [9.497, 6.641, 21.792], [9.494, 2.641, 23.384], [8.03, 2.544, 19.319], [8.62, 9.071, 14.374], [7.713, 5.25, 20.114], [7.358, 1.092, 16.348], [5.996, 6.64, 21.792], [9.495, 4.113, 21.994], [9.963, 6.326, 16.383], [0.706, 0.016, 20.12], [4.257, 5.641, 20.064], [9.485, 1.197, 19.615], [7.745, 5.227, 22.275], [7.74, 3.789, 23.805], [0.739, 5.466, 20.15], [0.745, 5.229, 22.28], [6.011, 7.058, 19.595], [0.523, 2.53, 19.603], [9.534, 4.86, 18.101], [8.353, 8.779, 17.983], [2.396, 1.134, 19.579], [5.652, 3.221, 19.112], [0.687, 4.654, 16.025], [2.491, 1.393, 21.795], [2.493, 9.365, 21.994], [0.942, 3.782, 18.095], [4.15, 10.178, 15.322], [7.709, 2.967, 16.602], [0.742, 10.479, 22.281], [5.996, 1.39, 21.795], [6.15, 1.382, 19.676], [2.491, 6.644, 21.797], [9.14, 0.647, 15.177], [4.244, 5.228, 22.276], [6.949, 9.764, 15.383], [4.246, 6.594, 23.75], [2.854, 10.316, 18.152], [9.493, 9.364, 21.989], [4.245, 3.787, 23.803], [4.305, 0.591, 20.173], [5.995, 9.362, 21.988], [2.632, 0.811, 14.625], [2.38, 5.318, 17.99], [8.04, 7.776, 19.714], [0.744, 1.347, 23.755], [3.063, 2.668, 15.537], [9.427, 6.216, 19.733], [2.494, 2.641, 23.381], [0.762, 2.14, 14.377], [7.743, 9.038, 23.805], [0.741, 9.039, 23.806], [7.725, 0.134, 20.207], [6.006, 1.659, 14.793], [4.206, 4.432, 18.358], [2.493, 7.892, 23.382], [4.245, 9.036, 23.804], [0.744, 3.79, 23.808], [8.076, 5.715, 16.047], [7.744, 1.347, 23.754], [4.405, 8.261, 19.32], [4.244, 1.345, 23.75], [2.494, 4.114, 21.992], [9.494, 1.392, 21.798], [5.995, 7.89, 23.378], [9.493, 7.891, 23.378], [6.49, 4.751, 14.095], [8.303, 8.106, 11.111], [2.377, 7.176, 19.44], [2.838, 2.857, 18.587], [6.432, 8.434, 17.877], [3.468, 2.638, 13.112], [5.056, 3.5, 14.756], [2.558, 10.286, 12.925], [3.518, 7.83, 16.627], [2.108, 7.702, 12.634], [5.743, 6.952, 15.178], [4.494, 9.428, 17.521], [5.081, 4.036, 16.568], [5.918, 0.625, 17.758], [9.049, 8.219, 16.148], [4.453, 8.526, 13.107], [5.704, 10.257, 13.799], [7.403, 4.149, 18.14], [1.852, 3.915, 14.589], [6.002, 5.706, 18.168], [10.149, 7.388, 18.184], [3.876, 7.206, 14.832], [7.98, 7.111, 13.844]]}, "structure_after_r2SCAN": {"cell_angstrom": [10.5, 10.5, 29.0], "elements": "Si Si Si Si O Si O O O O O O O O Si O Si O O O O Si Si O Si O Si Si O Si O Si O O Si O O Si Si O Si O O O Si O Si O O O O O O O O Si O O O Si O O O O O O Si O O O Si O O O O Hf Hf Hf O O Hf O Hf O Hf O O Hf O O Hf Hf O O Hf Hf O O Hf Hf O O O O Hf O O Hf O Hf O O Hf O O O O O O O Hf O O O O Hf Hf O O O O O Hf Hf O O O O O O O O Hf Hf O Pr Pr O O O Zr O O O O Zr O O O O Zr Zr Zr O O Zr O", "tags": "10110101010010101001100110010000001010010001110011011111001011010101111012222222211112211112212111111122111221212121221211121121221112221212222211111111111111111111111", "positions_angstrom": [[0.111, 0.947, 15.444], [0.029, 0.477, 6.183], [6.133, 1.148, 10.69], [1.206, 1.059, 9.746], [0.359, 4.674, 5.544], [0.19, 4.475, 11.593], [9.82, 3.483, 7.566], [0.995, -0.423, 15.498], [0.684, 6.24, 7.754], [7.382, 9.346, 12.52], [0.181, 1.954, 5.532], [3.672, 9.9, 7.835], [10.274, 7.337, 10.065], [10.15, 7.222, 5.555], [4.779, 3.774, 9.459], [7.643, 7.976, 5.633], [10.367, 6.075, 9.131], [6.54, 6.491, 7.431], [8.519, 3.264, 5.263], [7.695, 1.374, 11.22], [2.201, 1.499, 10.966], [5.299, 6.483, 8.443], [2.772, 0.63, 7.234], [1.553, 3.763, 12.192], [8.932, 2.341, 10.832], [7.267, 3.893, 7.485], [9.726, 9.904, 8.704], [2.819, 2.899, 11.487], [4.418, 3.445, 7.934], [9.18, 8.419, 6.059], [9.658, 9.838, 5.384], [4.358, 3.107, 6.364], [4.987, 6.878, 5.352], [2.139, 1.494, 8.462], [0.679, 7.261, 12.957], [1.559, 10.446, 6.392], [0.184, 1.761, 16.894], [0.732, 6.16, 6.124], [6.57, 6.749, 5.842], [5.246, 7.983, 9.11], [3.713, 6.039, 6.015], [9.44, 8.628, 7.678], [3.912, 6.239, 7.619], [5.653, 2.609, 10.14], [4.487, 9.455, 9.239], [10.108, 8.435, 12.646], [8.556, 4.02, 8.44], [9.779, 0.637, 7.628], [5.305, 0.655, 11.961], [0.898, 6.953, 14.543], [2.232, 6.563, 5.622], [10.29, 1.767, 10.162], [5.463, 5.278, 9.528], [3.537, 5.129, 14.448], [8.208, 3.256, 9.747], [7.161, 5.936, 14.327], [7.074, 5.351, 5.192], [8.817, 5.601, 8.763], [9.483, 3.434, 11.933], [9.993, 3.36, 5.955], [0.419, 4.782, 10.026], [5.675, 10.547, 9.529], [3.708, 4.437, 5.667], [0.722, 10.036, 9.44], [3.584, 1.677, 6.275], [0.062, 5.826, 12.436], [7.146, 3.866, 5.861], [3.384, 3.83, 10.298], [3.492, 9.248, 10.535], [8.577, 9.802, 9.782], [3.198, 8.898, 12.114], [5.812, 2.971, 5.63], [8.927, -0.028, 17.214], [0.931, 6.283, 23.139], [7.934, 6.283, 23.132], [4.434, 10.164, 21.661], [6.183, 2.329, 22.762], [7.933, 10.166, 21.663], [6.183, 3.799, 21.369], [9.685, 6.328, 21.176], [9.682, 2.328, 22.768], [8.194, 2.304, 18.666], [8.692, 8.954, 14.025], [7.844, 4.988, 19.524], [7.481, 0.94, 15.852], [6.184, 6.327, 21.176], [9.684, 3.8, 21.378], [10.07, 6.103, 15.919], [0.916, -0.237, 19.448], [4.424, 5.375, 19.49], [9.739, 1.024, 18.878], [7.934, 4.914, 21.658], [7.929, 3.476, 23.189], [0.896, 5.136, 19.492], [0.934, 4.916, 21.664], [6.14, 6.816, 19.087], [0.766, 2.332, 19.246], [9.626, 4.671, 17.561], [8.464, 8.595, 17.545], [2.539, 0.993, 19.026], [5.82, 3.037, 18.628], [0.79, 4.378, 15.661], [2.68, 1.08, 21.179], [2.682, 9.052, 21.378], [1.092, 3.695, 17.789], [4.37, 9.6, 15.185], [8.013, 2.775, 15.988], [0.931, 10.166, 21.664], [6.185, 1.076, 21.178], [6.416, 1.227, 19.128], [2.679, 6.33, 21.18], [9.225, 0.501, 14.672], [4.433, 4.915, 21.66], [7.055, 9.578, 15.039], [4.435, 6.281, 23.134], [3.024, 10.525, 17.306], [9.682, 9.051, 21.372], [4.434, 3.474, 23.187], [4.485, 0.248, 19.439], [6.184, 9.048, 21.372], [2.751, 0.352, 15.008], [2.573, 5.088, 17.407], [8.166, 7.507, 19.222], [0.933, 1.034, 23.139], [3.388, 2.336, 15.231], [9.537, 5.981, 19.162], [2.683, 2.328, 22.764], [1.046, 1.814, 14.396], [7.932, 8.725, 23.189], [0.93, 8.726, 23.19], [7.982, -0.134, 19.556], [6.072, 1.412, 14.401], [4.405, 4.198, 17.804], [2.682, 7.579, 22.766], [4.434, 8.723, 23.188], [0.933, 3.476, 23.192], [8.18, 5.47, 15.549], [7.933, 1.033, 23.138], [4.539, 8.064, 19.052], [4.432, 1.032, 23.133], [2.683, 3.801, 21.375], [9.682, 1.079, 21.182], [6.184, 7.577, 22.762], [9.682, 7.577, 22.762], [6.545, 4.617, 13.599], [8.243, 7.886, 10.883], [2.545, 6.907, 18.795], [2.977, 2.728, 18.14], [6.531, 8.285, 17.493], [3.769, 2.865, 12.774], [5.256, 3.271, 14.276], [2.832, 10.169, 13.046], [3.577, 7.626, 16.622], [2.113, 7.671, 12.294], [5.869, 6.77, 14.908], [4.704, 9.336, 17.396], [5.488, 3.699, 16.152], [6.092, 0.474, 17.279], [9.049, 7.946, 15.721], [4.518, 8.255, 12.868], [5.719, 9.971, 13.515], [7.512, 3.965, 17.464], [2.092, 3.624, 14.374], [6.12, 5.554, 17.594], [10.338, 7.188, 17.697], [3.986, 7.09, 14.777], [7.996, 6.944, 13.372]]}, "notes_on_the_results": {"known_limit": "Where our DFT code holds a lanthanide's 4f shell in the core, it uses pslibrary's PAW files with an added f projector. That projector was set by agreement with VASP, so a repeat in VASP isn't wholly independent. "}, "run_times": ["melt and quench of 2 cells with the learned potential PET-MAD, 64 runs (167 atoms): 2,138 to 7,939 s each on 4 vCPUs (AMD EPYC, Intel Xeon).", "r²SCAN relaxation in our DFT code, 128 runs (167 atoms): 136 to 1,283 s each on 16 vCPUs (AMD EPYC, Intel Xeon).", "HSE06 single point in our DFT code, 4 runs (167 atoms): 531 to 1,352 s each on 16 vCPUs (AMD EPYC, Intel Xeon)."]}